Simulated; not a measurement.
{"formula": "C24H18N6", "space_group": "P-1", "property": "orbital make-up of the electronic states", "method": {"name": "r²SCAN+rVV10, with Löwdin's projections of the states", "program": "our DFT code", "known_error": "In our tests on 61 crystals, our DFT code and VASP agreed within 0.05 eV on a centre and 1 point on a share nine times in ten, but another choice of orbitals often changes a share by 10 to 60% of itself, and typically moves a centre by 0.1 eV, or by 0.3 for an early metal's d and 0.7 for a metal's p."}, "notes": ["Our DFT code projects the states on free atoms' orbitals, made orthogonal by Löwdin's method, and our own script averages over energy, so counts and shares are approximate.", "A shell's centre is the mean energy of the middle 80% of its filled states, over all its element's atoms, and its marks are the means around their 10% and 90% points. Its count includes its share of the bonds, so a formally empty shell has one too.", "Energies are from the valence-band top, and states are counted down to −12 eV. A shell may have gaps between its marks, so its centre is a mean and needn't be a level. Weight in a distant band can pull a mark far out, and the centre too.", "The shares of the highest filled and the lowest empty state are means over any states that are degenerate with them. Those within 0.3 eV can differ, since a flatter band nearby can outweigh that state.", "The rest of the states lies in shells that aren't named, such as most elements' outer s, or in no orbital, as between the atoms."], "caution": "Some of these results are doubtful; see the notes after them.", "structure": {"cell": {"a": 6.697, "b": 8.496, "c": 9.448, "alpha": 70.18, "beta": 71.23, "gamma": 68.5}, "sites": [["C", "2i", 0.0206, 0.2536, 0.368], ["C", "2i", 0.0447, 0.4147, 0.2744], ["C", "2i", 0.0712, 0.9627, 0.4389], ["C", "2i", 0.1306, 0.0977, 0.3138], ["C", "2i", 0.1751, 0.4204, 0.126], ["C", "2i", 0.215, 0.0461, 0.8017], ["C", "2i", 0.2612, 0.108, 0.1635], ["C", "2i", 0.281, 0.2691, 0.0706], ["C", "2i", 0.3584, 0.0257, 0.6473], ["C", "2i", 0.4139, 0.1624, 0.5343], ["C", "2i", 0.4464, 0.8557, 0.6138], ["C", "2i", 0.4723, 0.5646, 0.704], ["H", "2i", 0.0351, 0.4679, 0.6839], ["H", "2i", 0.0472, 0.0491, 0.8096], ["H", "2i", 0.2195, 0.7001, 0.4232], ["H", "2i", 0.1962, 0.5447, 0.0504], ["H", "2i", 0.2091, 0.1666, 0.8223], ["H", "2i", 0.2748, 0.9353, 0.8932], ["H", "2i", 0.3458, -0.0098, 0.1225], ["H", "2i", 0.3575, 0.2908, 0.5564], ["H", "2i", 0.3808, 0.281, 0.9539], ["N", "2i", 0.0992, 0.7866, 0.4816], ["N", "2i", 0.3939, 0.7216, 0.7245], ["N", "2i", 0.4676, 0.582, 0.3003]], "relaxed_in": "r²SCAN+rVV10", "starting_structure": "a measured one from the Crystallography Open Database"}, "values": {"filled_shells": {"C 2p": {"electrons_per_atom": 2.7, "centre_eV": -5.45, "lower_mark_eV": -9.6, "upper_mark_eV": -1.8}, "H 1s": {"electrons_per_atom": 0.6, "centre_eV": -6.23, "lower_mark_eV": -10.0, "upper_mark_eV": -3.9}, "N 2p": {"electrons_per_atom": 3.5, "centre_eV": -4.86, "lower_mark_eV": -9.7, "upper_mark_eV": -1.6}}, "shares_within_0.3_eV_of_the_valence_band_top_percent": {"C 2p": 64, "N 2p": 34, "the rest": 2}, "shares_within_0.3_eV_of_the_conduction_band_bottom_percent": {"C 2p": 54, "N 2p": 43, "H 1s": 1, "the rest": 1}, "shares_of_the_highest_filled_state_percent": {"C 2p": 81, "N 2p": 17, "the rest": 1}, "shares_of_the_lowest_empty_state_percent": {"C 2p": 49, "N 2p": 48, "H 1s": 2, "the rest": 2}}, "ground_state": {"method": "r²SCAN+rVV10", "program": "our DFT code", "energy_above_hull_meV_per_atom": 233, "magnetic_order": "none"}, "notes_on_the_results": {"notes": ["What a shell has below the lowest energy that is counted, as in the 2s bands of N, O and F, is left out, so its count can be short. That limit may run through a band here, so the marks and centres of H 1s may depend on it.", "The remaining notes are on the crystal's structure and ground state.", "Its volume ends 6% smaller than in the measured structure from which it began. The calculation leaves out thermal and zero-point expansion.", "In r²SCAN+rVV10, a gap as narrow as this crystal's is often half the real one, or less."]}, "run_times": {"this_property": ["Our DFT code, r²SCAN+rVV10 single point with density of states (48 atoms, 80 k-points, 504-point k-mesh for the density of states): 1.9 min on 16 vCPUs (AMD EPYC)."]}}